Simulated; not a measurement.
{"formula": "Rb2Sr2WO6", "space_group": "C2/m", "property": "relaxed structure and formation energy", "method": {"name": "r²SCAN", "program": "dft", "known_error": "On oxides and halides in our tests, it missed measured formation enthalpies by 0.07 eV per atom and volumes by 1% on average. Its competing phases and elements may have used any of our builds. Put on one zero, their energies agreed within 0.13 meV per atom in nine of ten, but about one magnetic run in fifty ended in another state."}, "notes": ["A learned potential took the relaxation's first steps, and DFT finished it. No distortion of lower symmetry was looked for, except any that an order of spins or orbitals brings, so the crystal may be unstable against one.", "The values with spin–orbit coupling rest on a further run, with no atom moved. All the others leave it out.", "The hull is built from a list of measured and predicted phases of these elements, in the same method. Most of those were relaxed by a learned potential and then loosely by DFT, which in a few left the potential's cell as it was.", "In our tests the cohesive energies of 22 transition metals missed by 0.4 eV per atom on average, and a compound carries its elements' errors in proportion.", "A label such as O1 counts that element's sites, in the structure's order.", "The formation energy is relative to bcc Rb, fcc Sr (ferromagnetic in r²SCAN, unlike the real metal; the moments lower that metal by about 8 meV per Sr atom), bcc W and O₂ molecules.", "Our list of phases has no other structure of this formula, so none was compared.", "In a wide-gap oxide of Ti, V, Nb, Ta, Mo or W, the gap in r²SCAN is typically 0 to 15% below the measured edge of absorption, by our tests."], "values": {"formation_energy_eV_per_atom": -2.524, "energy_above_hull_meV_per_atom": 63, "cohesive_energy_eV_per_atom": 5.26, "band_gap_eV": 3.66, "gap_is_direct": false, "least_direct_gap_eV": 3.69, "density_g_per_cm3": 5.07, "volume_Å3_per_atom": 18.62, "magnetic_order": "none", "formation_energy_with_spin_orbit_eV_per_atom": -2.519, "band_gap_with_spin_orbit_eV": 3.63, "least_direct_gap_with_spin_orbit_eV": 3.65, "dimensions_of_bonding": 3, "is_polar": false, "nearest_neighbours_Å": {"W–O": 1.95, "Sr–O": 2.47, "Rb–O": 2.81}, "neighbours": {"Rb": "6 O (4 at 2.81 and 2 at 3.24 Å)", "Sr": "6 O (2 at 2.47, 2 at 2.50 and 2 at 2.51 Å)", "W": "6 O at 1.95 Å [WO₆ octahedron]", "O1": "1 W at 1.95 Å, 2 Sr at 2.50 Å and 2 Rb at 2.81 Å", "O2": "1 W at 1.95 Å, 2 Sr at 2.47 and 2.51 Å and 2 Rb at 2.81 and 3.24 Å"}, "shortest_distances_of_other_pairs_Å": {"Sr–Sr": 3.35, "Rb–Rb": 3.44, "Sr–W": 3.47, "Rb–W": 3.79, "Rb–Sr": 3.81}, "lowest_mixture_of_other_formulas": [{"formula": "Rb2WO4", "space_group": "C2/m", "share_of_atoms": 0.636, "formation_energy_eV_per_atom": -2.364, "structure_is_from": "the Materials Project"}, {"formula": "SrO", "space_group": "Fm-3m", "share_of_atoms": 0.364, "formation_energy_eV_per_atom": -2.976, "structure_is_from": "the Materials Project"}], "energy_above_that_mixture_meV_per_atom": 63}, "structure": {"cell": {"a": 6.132, "b": 10.284, "c": 6.764, "beta": 106.18}, "sites": [["Rb", "4g", 0, 0.1674, 0], ["Sr", "4h", 0, 0.3372, 0.5], ["W", "2c", 0, 0, 0.5], ["O", "4i", 0.2062, 0, 0.3274], ["O", "8j", 0.1846, 0.1362, 0.6658]], "relaxed_in": "r²SCAN", "before_relaxation": {"source": "a calculated one from the Alexandria database", "space_group": "C2/m", "cell": {"a": 6.207, "b": 10.434, "c": 6.861, "beta": 106.1}, "sites": [["Rb", "4g", 0, 0.1661, 0], ["Sr", "4h", 0, 0.3369, 0.5], ["W", "2c", 0, 0, 0.5], ["O", "4i", 0.2088, 0, 0.3276], ["O", "8j", 0.1851, 0.1371, 0.6662]]}}, "notes_on_the_results": {"notes": ["Through its 6 O, Sr shares edges with 3 Sr and 3 W. Through its 6 O, W shares edges with 6 Sr. That count leaves out Rb.", "No moments survive from a start with parallel spins.", "The band gap is indirect, from the zone-boundary point k = (0, 1, 0) to Γ. The least direct gap lies at the zone-boundary point k = (0, 1, 0). Here k is in the reciprocal axes of the conventional cell."]}, "run_times": {"relaxation_and_ground_state": ["The learned potential PET-MAD, first guess at the structure, which DFT may not use (11 atoms): 12 s on 4 vCPUs (AMD EPYC).", "r²SCAN single point, 3 runs (11 atoms): from 8 s (30 k-points) to 38 s (192 k-points) on 4 vCPUs (Intel Xeon), summing to 69 s.", "r²SCAN relaxation (11 atoms, 48 k-points, 5 steps): 15 s on 4 vCPUs (Intel Xeon).", "r²SCAN single point with band energies (11 atoms, 48 k-points, bands at 118 k-points): 13 s on 16 vCPUs (Intel Xeon).", "r²SCAN single point with band energies, 2 runs (11 atoms, 48 k-points): 15 s (bands at 33 k-points) and 19 s (bands at 21 k-points) on 4 vCPUs (Intel Xeon).", "r²SCAN+SOC single point with band energies (11 atoms, 30 k-points, bands at 9 k-points): 8 s on 16 vCPUs (Intel Xeon).", "Together these used 14 vCPU-minutes."]}}